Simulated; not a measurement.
{"formula": "Ta2Mo2C3", "space_group": "C2/m", "property": "optical response and colour of a metal", "method": {"name": "r²SCAN", "program": "dft", "known_error": "In our tests on 21 metals, its reflectance near 633 nm missed the measured one by 4 percentage points in the median, but by 19 to 28 in copper, TiN and AuAl₂, and in an earlier test by 38 in VN."}, "notes": ["The spectrum is that of independent particles, without local fields or spin–orbit coupling. The free electrons' damping isn't calculated, but taken as 0.1 eV. The transitions between bands are smeared by 0.1 eV, and their lifetimes, which would smooth peaks and dips, are left out.", "A reflectance is a flat surface's at normal incidence, and the colour is that of its mirror reflection in daylight. They and ε are means over polarisations. The film is free-standing and has that mean ε, and the sunlight is AM1.5G. The sphere is far smaller than the wavelength, and a value for a range is a mean over photon energy.", "The lowest plasmon is taken as the first energy at which ε₁ rises through zero with an ε₂ under 2, or under 5 if that zero is sharp."], "values": {"unscreened_plasma_energy_of_free_electrons_eV": 4.01, "least_unscreened_plasma_energy_over_polarisations_eV": 3.6, "polarisation_of_plasmon_and_onset": "in the direction in which the crystal conducts best", "lowest_plasmon_eV": null, "interband_onset_eV": null, "reflectance_percent": {"450 nm": 49, "550 nm": 54, "633 nm": 56, "650 nm": 56}, "permittivity_at_633_nm": {"ε1": 3.3, "ε2": 25}, "interband_ε2": {"0.5 eV": 55, "0.75 eV": 42, "1 eV": 39, "1.25 eV": 37, "1.5 eV": 29, "2 eV": 25, "3 eV": 18, "5 eV": 12}, "colour_CIELAB": {"L*": 78, "a*": 0, "b*": 4, "C*": 4}, "sunlight_absorbed_by_an_opaque_piece_percent": 42, "daylight_through_a_10_nm_film_percent": 20, "width_of_hyperbolic_range_eV": 0.0, "absorption_of_a_small_sphere_in_water_um2_per_um3": {"400 to 700 nm": 12, "700 to 1350 nm": 4.3}, "mean_interband_ε2_from_800_to_2500_nm": 39}, "structure": {"cell": {"a": 10.274, "b": 3.096, "c": 5.358, "beta": 101.74}, "sites": [["Ta", "4i", 0.3776, 0, 0.129], ["Mo", "4i", 0.1375, 0, 0.3683], ["C", "2a", 0, 0, 0], ["C", "4i", 0.2513, 0, 0.7565]], "relaxed_in": "r²SCAN", "starting_structure": "a calculated one from the Alexandria database"}, "ground_state": {"method": "r²SCAN", "program": "dft", "energy_above_hull_meV_per_atom": 42, "magnetic_order": "none"}, "notes_on_the_results": {"notes": ["The free electrons' plasma energy is 4.01 eV (4.3 along b, 4.1 at 40° from c and 3.6 at 28° from a). The plasmon is given for light polarised in the direction in which the crystal conducts best. That polarisation's ε₁ first rises through zero at 0.79 eV, but with an ε₂ of 44 that is too damped to count as a plasmon. That polarisation has no plasmon up to 24 eV.", "For light polarised in the direction in which the crystal conducts best, the ε₂ of the transitions between bands is already over 1 at 0.3 eV, the lowest energy that is looked at, so no onset is given.", "At 633 nm, depending on the polarisation, the reflectance runs from 53 to 57%, a contrast of 4 points.", "The absorption of a small sphere of it in water has no strong, clear peak between 0.5 and 5 eV, but rises to 43 μm² per μm³ by 5 eV. The sphere's plasmon needs ε₁ near −3.5 and a small ε₂.", "From 3.04 eV to 5.70 eV, ε₁ is negative for one polarisation and positive for another, and that is the widest of several such stretches. But to count as hyperbolic it has to be larger in size than ε₂ in both, and no such range is 0.05 eV wide. Within that stretch it comes nearest at 3.44 eV, where ε is −3.5 + 17i along b and 6.5 + 16i nearly perpendicular to the ab plane."]}, "run_times": {"this_property": ["r²SCAN single point with independent-particle optics (7 atoms, 768 k-points, 48 empty bands): 14 min on 4 vCPUs (AMD EPYC)."]}}